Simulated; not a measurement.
{"formula": "BiAl2S4", "space_group": "P4/nnc", "property": "point defect", "of": {"defect": "interstitial H"}, "method": {"name": "DD-RSH-CAM supercell at one k-point, with the atoms held where r²SCAN left them after a search in PBEsol, and corrected for its size", "program": "VASP 6.6.1, with our DFT code for the band gap and the permittivities, and pydefect 0.10.1 for the correction", "known_error": "Hydrogen's levels were 0.13 eV from measured ones on average in eight semiconductors, though in wide gaps it came out deep where a shallow state is also seen."}, "notes": ["Charges from +1 to −1 were calculated, in a supercell of 56 atoms whose images lie 10.8 Å apart. There, at one mean-value k-point, away from Γ, VASP relaxed twelve defect structures with PBEsol, and then, with r²SCAN, the best at each charge that the defect held. A relaxation stops, often at its first step in the second functional, once it is predicted to gain under 4 meV more in the first or 8 meV in the second, and that gain is counted. One that runs out of steps may have up to 50 meV left. The size correction (after Kumagai and Oba) uses a static permittivity of 7.6 to 15.8 by axis.", "Only its likeliest places were calculated, so a lower one may have been missed. Only the nearest neighbours are listed, so longer bonds may be left out.", "The remaining notes are on the crystal's structure and ground state.", "Without spin–orbit coupling, the gap in r²SCAN of a compound of Pb, Bi or Po can be far wider than the real one, as it is in PbTe and Bi₂Te₃.", "With spin–orbit coupling a gap in r²SCAN is usually too narrow, so it needn't be nearer the real one than the gap without."], "values": {"host_band_gap_eV": 3.82, "stable_charges": [1, -1], "further_charges_may_be_stable": true, "transition_levels": [{"charges": "+1/-1", "above_valence_band_eV": 2.6, "below_conduction_band_eV": 1.22}]}, "structure": {"origin_choice": 2, "cell": {"a": 7.621, "c": 11.944}, "sites": [["Bi", "4e", 0.25, 0.25, 0.1188], ["Al", "4c", 0.25, 0.75, 0.75], ["Al", "4d", 0.25, 0.75, 0], ["S", "16k", 0.0895, 0.5944, 0.6251]], "relaxed_in": "r²SCAN", "starting_structure": "a calculated one from the Materials Project"}, "ground_state": {"method": "r²SCAN", "program": "our DFT code", "energy_above_hull_meV_per_atom": 0, "magnetic_order": "none"}, "notes_on_the_results": {"notes": ["VASP then ran DD-RSH-CAM on three of the defect's structures and on the perfect cell, with the atoms held. Those are the states that were stable in r²SCAN or might become so, and the hybrid hasn't tested any other charge. The valence-band top is the perfect cell's highest level, moved by r²SCAN's step from its k-point to the true top, and the gap of 3.8 eV is DD-RSH-CAM's by our DFT code. These values leave out spin–orbit coupling, which narrows the ground state's gap by 0.96 eV. DD-RSH-CAM's share of exact exchange falls from 100% at short range to 18% at long range, which is the inverse of the crystal's electronic permittivity, and is half way between at 0.4 Å.", "As the Fermi level rises through the gap, the defect's charge goes from +1 to −1. (+1/−1) lies 2.60 eV above the valence-band top and 1.22 eV below the conduction-band bottom. It takes more than one electron at once, but there the charge 0 lies 0.02 eV higher, so near that a negative U isn't shown.", "Counting from the valence-band top, the study from r²SCAN's energies, in HSE06's gap of 3.4 eV, has (+1/−1) at 2.22 eV. That puts (+1/−1) 1.15 eV below HSE06's conduction-band bottom.", "At a charge of +1, it has 1 S at 1.33 Å. At a charge of −1, it has 1 Al at 1.79 Å and 1 Bi at 1.94 Å."]}, "run_times": {"this_property": ["Our DFT code, r²SCAN DFPT permittivity and Born charges with their ground state (28 atoms, 18 k-points, further k-points of its own for the field's response): 33 s on 16 vCPUs (AMD EPYC).", "Our DFT code, RPA@r²SCAN dielectric matrix at one q-point with its ground state (28 atoms, 1 k-point, 2,894 empty bands, 100 eV screening cutoff): 2.0 min on 16 vCPUs (AMD EPYC).", "Our DFT code, DD-RSH-CAM single point (28 atoms, 18 k-points): 1.7 min on 32 vCPUs (AMD EPYC).", "Our DFT code, DD-RSH-CAM's screened stand-in single point with band energies (28 atoms, 18 k-points, bands at 4 k-points): 2.8 min on 32 vCPUs (AMD EPYC).", "Our DFT code, r²SCAN single point (28 atoms, 18 k-points): 14 s on 4 vCPUs (AMD EPYC).", "Our DFT code, HSE06 single point with band energies (28 atoms, 18 k-points, bands at 4 k-points): 2.2 min on 32 vCPUs (AMD EPYC).", "Our DFT code, r²SCAN single point with band energies (28 atoms, 32 k-points, bands at 4 k-points): 23 s on 4 vCPUs (AMD EPYC).", "Our DFT code, r²SCAN DFPT Γ-point phonons, permittivity and Born charges with their ground state (28 atoms, 18 k-points, further k-points of its own for the field's response): 62 s on 16 vCPUs (AMD EPYC).", "pydefect, finite-size charge corrections, 14 runs: 2 to 3 s each on 4 vCPUs (AMD EPYC), summing to 32 s.", "Its runs, timed or not, include those on the perfect crystal, and the semilocal search for the defect's structures."]}}